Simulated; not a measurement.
{"formula": "Y2Rh2Sn3", "space_group": "C2/m", "property": "plasma frequency and Fermi velocity", "method": {"name": "r²SCAN", "program": "The DFT code and BoltzTraP2 26.3.1", "known_error": "In our tests on 28 metals, its plasma frequencies missed the measured ones by 13% in the median and were mostly too high, most of all in the magnets Fe and FeSn, at 1.7 and 2.6 times the measured."}, "notes": ["BoltzTraP2 interpolated the bands from 396 irreducible k-points. The sums over the Fermi surface are at 300 K, without spin–orbit coupling. The plasma frequency is Drude's, unscreened. All electrons are taken to have one mean free path λ, which isn't calculated. Correlations that make electrons heavier are left out."], "values": {"plasma_frequency_eV": 3.67, "rms_fermi_velocity_1e5_m_per_s": 4.38, "resistivity_times_mean_free_path_1e-16_ohm_m2": 17.7, "lowest_plasma_frequency_eV": 3.05, "highest_plasma_frequency_eV": 4.17, "resistivity_times_mean_free_path_along_best_axis_1e-16_ohm_m2": 14.0, "resistivity_times_mean_free_path_along_worst_axis_1e-16_ohm_m2": 24.7}, "structure": {"cell": {"a": 10.556, "b": 4.312, "c": 7.28, "beta": 113.96}, "sites": [["Y", "4i", 0.3496, 0, 0.2042], ["Rh", "4i", 0.3601, 0, 0.7868], ["Sn", "2a", 0, 0, 0], ["Sn", "4i", 0.1256, 0, 0.4514]], "relaxed_in": "r²SCAN", "starting_structure": "a calculated one from the Alexandria database"}, "ground_state": {"method": "r²SCAN", "program": "dft", "energy_above_hull_meV_per_atom": 73, "magnetic_order": "none"}, "notes_on_the_results": {"notes": ["The plasma frequency is 4.17 eV at 18° from a, 3.70 along b and 3.05 at 18° from the normal to the ab plane, with a root mean square of 3.67. On their own k-mesh, these sums have 0.58 states per eV and atom at the Fermi level.", "The resistivity times λ is 14.0 × 10⁻¹⁶ Ω m² at 17° from a, 17.4 along b and 24.7 at 17° from the normal to the ab plane, with a harmonic mean of 17.7."]}, "run_times": {"this_property": ["r²SCAN single point with band energies, 3 runs (7 atoms, 288 k-points): from 10 s (bands at 144 k-points) to 13 s (bands at 320 k-points) on 16 vCPUs (AMD EPYC), summing to 35 s.", "BoltzTraP2, band interpolation and Boltzmann transport, 2 runs (7 atoms, 5 bands): 4 s (144 irreducible k-points) and 6 s (396 irreducible k-points) on 4 vCPUs (AMD EPYC).", "Together these used 10 vCPU-minutes."]}}